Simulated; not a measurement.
{"series": "Adsorption of H2S on layered materials, beyond DFT", "what_changes": "the material", "about": "These values are gathered from the members' own records, and the series may have further members that aren't given here. A pair of members is compared in the methods that have both. The methods disagree on it if two put it in opposite orders, each by more than any stated margin, and it's otherwise too close to tell if one is within that margin. Signs are counted likewise. A percentage is null where the mean size is within the margin. Agreement between methods doesn't show that they're right.", "quantities": [{"quantity": "adsorption energy, in eV", "methods_and_checks": ["Plane-wave PAW DFT, with one adsorbate in a periodic slab's cell. A learned potential proposed the poses, r²SCAN+rVV10 relaxed the best, and the other functionals took its lowest structure, which they relaxed again on metals and left as it was elsewhere, so another form may be lower in them. Each value is for the lowest structure found in which the adsorbate stays whole, counted from the clean slab and the free adsorbate, and is negative for binding. A member that reacted in every start, or in effect in its lowest structure, is missing. Reactions weren't searched for and no barrier was calculated, so a member with no remark on a lower product may be only metastable too. Members can also differ in their cell, as each one's coverage shows, and unlike surfaces in their slab's thickness and in how fully they're ended. The methods beyond DFT are single points on r²SCAN+rVV10's structures. The RPA takes the whole slab and PBEsol's orbitals, and rSE adds renormalised single excitations. A CCSD(T)-corrected value is RPA+rSE's on the slab, or failing that r²SCAN+rVV10's, plus CCSD(T)'s difference from it on a capped cluster."], "members": [{"member": "a free sheet of graphene", "note": "0.8 per nm²; no bond to the surface; in r²SCAN+rVV10 its class is unchecked against measurements; in RPA its class passed our check against measurements", "RPA": -0.15, "r²SCAN+rVV10": -0.17, "rev-vdW-DF2": -0.17, "RPBE-D3": -0.18}, {"member": "graphite(0001)", "note": "0.8 per nm²; no bond to the surface; in r²SCAN+rVV10 its class is unchecked against measurements; in RPA its class passed our check against measurements", "RPA": -0.15, "r²SCAN+rVV10": -0.19, "rev-vdW-DF2": -0.18, "RPBE-D3": -0.19}, {"member": "a free monolayer of h-BN", "note": "0.7 per nm²; no bond to the surface; in r²SCAN+rVV10 its class is unchecked against measurements; in CCSD(T) its class is unchecked against measurements", "CCSD(T)-corrected": -0.16, "RPA+rSE": -0.16, "RPA": -0.12, "r²SCAN+rVV10": -0.17, "rev-vdW-DF2": -0.17, "RPBE-D3": -0.17, "HSE06-D3": -0.19, "ωB97M-V": -0.19}, {"member": "a free monolayer of MoS₂", "note": "0.7 per nm²; no bond to the surface; in r²SCAN+rVV10 its class is unchecked against measurements; in RPA+rSE its class is unchecked against measurements", "RPA+rSE": -0.17, "RPA": -0.11, "r²SCAN+rVV10": -0.16, "rev-vdW-DF2": -0.17, "RPBE-D3": -0.18, "HSE06-D3": -0.25, "ωB97M-V": -0.19}, {"member": "a free monolayer of WS₂", "note": "0.7 per nm²; no bond to the surface; in r²SCAN+rVV10 its class is unchecked against measurements; in RPA+rSE its class is unchecked against measurements", "RPA+rSE": -0.16, "RPA": -0.12, "r²SCAN+rVV10": -0.16, "rev-vdW-DF2": -0.17, "RPBE-D3": -0.19, "HSE06-D3": -0.26, "ωB97M-V": -0.19}, {"member": "a free monolayer of WSe₂", "note": "0.7 per nm²; no bond to the surface; in r²SCAN+rVV10 its class is unchecked against measurements; in RPA+rSE its class is unchecked against measurements", "RPA+rSE": -0.15, "RPA": -0.12, "r²SCAN+rVV10": -0.16, "rev-vdW-DF2": -0.16, "RPBE-D3": -0.2, "HSE06-D3": -0.27, "ωB97M-V": -0.19}], "agreement": {"margin": 0.05, "all methods": {"on_each_member's_sign": {"agree": 6, "disagree": 0}, "on_each_pair's_order": {"agree": 0, "disagree": 0, "too_close_to_tell": 15}}, "r²SCAN+rVV10 against RPA": {"on_each_member's_sign": {"agree": 6, "disagree": 0}, "on_each_pair's_order": {"agree": 0, "disagree": 0, "too_close_to_tell": 15}, "mean_difference": -0.04, "mean_absolute_difference_as_percent_of_the_mean_size": 31.2, "mean_absolute_difference_in_changes_between_members_as_percent_of_their_mean_size": null}, "rev-vdW-DF2 against RPA": {"on_each_member's_sign": {"agree": 6, "disagree": 0}, "on_each_pair's_order": {"agree": 0, "disagree": 0, "too_close_to_tell": 15}, "mean_difference": -0.0417, "mean_absolute_difference_as_percent_of_the_mean_size": 32.5, "mean_absolute_difference_in_changes_between_members_as_percent_of_their_mean_size": null}, "RPBE-D3 against RPA": {"on_each_member's_sign": {"agree": 6, "disagree": 0}, "on_each_pair's_order": {"agree": 0, "disagree": 0, "too_close_to_tell": 15}, "mean_difference": -0.0567, "mean_absolute_difference_as_percent_of_the_mean_size": 44.2, "mean_absolute_difference_in_changes_between_members_as_percent_of_their_mean_size": null}, "RPA+rSE against RPA": {"on_each_member's_sign": {"agree": 4, "disagree": 0}, "on_each_pair's_order": {"agree": 0, "disagree": 0, "too_close_to_tell": 6}, "mean_difference": -0.0425, "mean_absolute_difference_as_percent_of_the_mean_size": 36.2, "mean_absolute_difference_in_changes_between_members_as_percent_of_their_mean_size": null}, "HSE06-D3 against RPA": {"on_each_member's_sign": {"agree": 4, "disagree": 0}, "on_each_pair's_order": {"agree": 0, "disagree": 0, "too_close_to_tell": 6}, "mean_difference": -0.125, "mean_absolute_difference_as_percent_of_the_mean_size": 106.4, "mean_absolute_difference_in_changes_between_members_as_percent_of_their_mean_size": null}, "ωB97M-V against RPA": {"on_each_member's_sign": {"agree": 4, "disagree": 0}, "on_each_pair's_order": {"agree": 0, "disagree": 0, "too_close_to_tell": 6}, "mean_difference": -0.0725, "mean_absolute_difference_as_percent_of_the_mean_size": 61.7, "mean_absolute_difference_in_changes_between_members_as_percent_of_their_mean_size": null}}}]}